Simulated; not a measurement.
{"formula": "K3NaZn2Ge2", "space_group": "Pm", "property": "relaxed structure and formation energy", "method": {"name": "r²SCAN", "program": "dft", "known_error": "On alloys and other crystals with few anions or none in our tests, it missed measured formation enthalpies by 0.05 eV per atom and volumes by 1.5% on average. Its competing phases and elements may have used any of our builds. Put on one zero, their energies agreed within 0.13 meV per atom in nine of ten, but about one magnetic run in fifty ended in another state."}, "notes": ["The hull is built from a list of measured and predicted phases of these elements, in the same method. Most of those were relaxed by a learned potential and then loosely by DFT, which in a few left the potential's cell as it was.", "A label such as K1 counts that element's sites, in the structure's order.", "The formation energy is relative to bcc K, bcc Na, hcp Zn and diamond Ge.", "Our list of phases has no other structure of this formula, so none was compared."], "caution": "Some of these results are doubtful; see the notes after them.", "values": {"formation_energy_eV_per_atom": -0.192, "energy_above_hull_meV_per_atom": 15, "cohesive_energy_eV_per_atom": 1.98, "band_gap_eV": 0.4, "gap_is_direct": false, "least_direct_gap_eV": 0.77, "density_g_per_cm3": 2.96, "volume_Å3_per_atom": 29.16, "magnetic_order": "none", "dimensions_of_bonding": 3, "is_polar": true, "nearest_neighbours_Å": {"Zn–Ge": 2.4, "Na–Ge": 3.24, "K–Ge": 3.42, "K–K": 3.46, "K–Na": 3.48}, "neighbours": {"K1": "4 K (1 at 3.46, 2 at 3.78 and 1 at 4.06 Å), 4 Ge (1 at 3.49, 1 at 3.54 and 2 at 3.68 Å), 4 Zn (2 at 3.66 and 2 at 3.74 Å) and 2 Na at 3.72 Å", "K2": "4 Ge (3 at 3.42 and 1 at 3.50 Å), 4 K (1 at 3.46, 2 at 3.70 and 1 at 4.06 Å), 4 Zn (2 at 3.63 and 2 at 3.88 Å) and 2 Na at 3.69 Å", "K3": "3 Na (1 at 3.48, 1 at 4.02 and 1 at 4.45 Å), 4 Ge (2 at 3.56, 1 at 3.60 and 1 at 3.62 Å), 4 Zn (2 at 3.58 and 2 at 3.73 Å) and 4 K (2 at 3.70 and 2 at 3.78 Å)", "Na": "4 Ge (1 at 3.24, 2 at 3.43 and 1 at 3.79 Å), 2 Zn at 3.46 Å and 7 K at 3.48 to 4.45 Å [2 more Zn at 4.02 Å]", "Zn": "2 Ge at 2.40 Å (175° apart), 2 Zn at 2.89 and 2.96 Å, 1 Na at 3.46 Å and 6 K at 3.58 to 3.88 Å", "Ge1": "2 Zn at 2.40 Å (74° apart), 6 K at 3.42 to 3.56 Å and 2 Na at 3.43 Å", "Ge2": "2 Zn at 2.40 Å (76° apart), 1 Na at 3.24 Å and 6 K at 3.42 to 3.68 Å [1 more Na at 3.79 Å]"}, "lowest_mixture_of_other_formulas": [{"formula": "K2ZnGe", "space_group": "Cmcm", "share_of_atoms": 0.75, "formation_energy_eV_per_atom": -0.208, "structure_is_by_analogy": true}, {"formula": "Na2ZnGe", "space_group": "Cmcm", "share_of_atoms": 0.25, "formation_energy_eV_per_atom": -0.202, "structure_is_from": "the Materials Project"}], "energy_above_that_mixture_meV_per_atom": 15}, "structure": {"cell": {"a": 6.306, "b": 5.859, "c": 6.537, "beta": 105.01}, "sites": [["K", "1a", 0, 0, 0], ["K", "1a", 0.3571, 0, 0.678], ["K", "1b", 0.0809, 0.5, 0.3782], ["Na", "1b", 0.7177, 0.5, 0.6977], ["Zn", "2c", 0.5474, 0.247, 0.2037], ["Ge", "1a", 0.7889, 0, 0.4517], ["Ge", "1b", 0.332, 0.5, 0.9422]], "relaxed_in": "r²SCAN", "before_relaxation": {"source": "a calculated one from the Open Quantum Materials Database", "space_group": "Pm", "cell": {"a": 6.374, "b": 5.997, "c": 6.501, "beta": 105.15}, "sites": [["K", "1a", 0, 0, 0], ["K", "1a", 0.3583, 0, 0.6707], ["K", "1b", 0.0669, 0.5, 0.3802], ["Na", "1b", 0.7112, 0.5, 0.7169], ["Zn", "2c", 0.5377, 0.2495, 0.2003], ["Ge", "1a", 0.7859, 0, 0.4457], ["Ge", "1b", 0.3112, 0.5, 0.9372]]}}, "notes_on_the_results": {"notes": ["DFT reaches this structure both by itself and after a learned potential has taken the relaxation's first steps. No distortion of lower symmetry was looked for, except any that an order of spins or orbitals brings, so the crystal may be unstable against one.", "With a gap as narrow as this crystal's, r²SCAN can put the wrong valley lowest, as it does in Ge.", "No moments survive from a start with parallel spins.", "The band gap is indirect, from the zone-boundary point k = (0.5, 0, −0.5) to a point near k = (0.09, 0, 0.07). The least direct gap lies at a point near k = (0.34, 0, −0.56). Here k is in the reciprocal axes of the conventional cell.", "In r²SCAN, a gap as narrow as this crystal's is often half the real one, or less."]}, "run_times": {"relaxation_and_ground_state": ["The learned potential PET-MAD, first guess at the structure, which DFT may not use (8 atoms): 18 s on 4 vCPUs (Intel Xeon).", "r²SCAN single point, 5 runs (8 atoms): from 25 s (168 k-points) to 34 s (192 k-points) on 4 vCPUs (Intel Xeon), summing to 2.5 min.", "r²SCAN relaxation (8 atoms, 80 k-points, 5 steps): 14 s on 16 vCPUs (Intel Xeon).", "r²SCAN relaxation (8 atoms, 36 k-points, 4 steps): 10 s on 4 vCPUs (Intel Xeon).", "r²SCAN single point with band energies (8 atoms, 96 k-points, bands at 181 k-points): 12 s on 16 vCPUs (Intel Xeon).", "r²SCAN single point with band energies, 2 runs (8 atoms, 96 k-points): 29 s (bands at 10 k-points) and 47 s (bands at 44 k-points) on 4 vCPUs (Intel Xeon).", "Together these used 24 vCPU-minutes."]}}